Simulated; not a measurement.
{"formula": "CsGd(SeO4)2", "space_group": "P-3", "property": "electric field gradients and quadrupole couplings", "method": {"name": "r²SCAN", "program": "dft", "known_error": "In our tests on 74 crystals, none a known magnet or with a U, 83 quadrupole couplings lay typically 10% from the measured ones, but small ones can be far off, and in four salts with nearly degenerate d orbitals Fe's Mössbauer splittings were mostly 1.6 to 3 times too large."}, "notes": ["The gradients are for atoms at rest. Vzz is the tensor's principal value of largest size. A coupling is the size of eQVzz/h, for the isotope's tabulated quadrupole moment Q (Stone, IAEA, INDC(NDS)-0833, 2021). A site's number counts its element's sites in the structure's order.", "Spin–orbit coupling is left out, which can move the gradients at and beside Gd. In our tests it moved some heavy elements' by next to nothing, and Bi's in Bi₂Se₃ by over half.", "The gradient at Gd is less sure than the known error says: in our tests on three metals, Gd's was 0.4 to 1.6 times the measured one.", "The gradients are those of the magnetic state, whose order, uneven filling of the orbitals or slight distortion can give a site a gradient or an asymmetry that the structure's symmetry forbids. Where it makes a site's atoms differ, the largest is given. An NQR line leaves out the hyperfine field of that order, which would split it.", "The remaining notes are on the crystal's structure and ground state.", "The gap in r²SCAN is typically 20 to 30% too narrow, by our tests.", "r²SCAN can choose the wrong magnetic order, or give one to a crystal that really has none."], "caution": "The crystal's structure or ground state is in some doubt; see the notes after the results.", "values": {"sites": {"Cs": {"Vzz_1e21_V_per_m2": 5.9, "asymmetry": 0.0, "isotope": "133Cs", "quadrupole_coupling_size_MHz": 0.489, "highest_NQR_line_MHz": 0.105}, "Gd": {"Vzz_1e21_V_per_m2": -5.93, "asymmetry": 0.0, "isotope": "155Gd", "quadrupole_coupling_size_MHz": 182, "highest_NQR_line_MHz": 91.0}, "Se": {"Vzz_1e21_V_per_m2": -6.22, "asymmetry": 0.0}, "O1": {"Vzz_1e21_V_per_m2": 18.1, "asymmetry": 0.0, "Vzz_axis": "along c (towards a neighbouring Se)", "isotope": "17O", "quadrupole_coupling_size_MHz": 11.2, "highest_NQR_line_MHz": 3.37}, "O2": {"Vzz_1e21_V_per_m2": 16.7, "asymmetry": 0.01, "Vzz_axis": "towards a neighbouring Se", "isotope": "17O", "quadrupole_coupling_size_MHz": 10.3, "highest_NQR_line_MHz": 3.09}}}, "structure": {"cell": {"a": 5.493, "c": 8.968}, "sites": [["Cs", "1a", 0, 0, 0], ["Gd", "1b", 0, 0, 0.5], ["Se", "2d", "1/3", "2/3", 0.279], ["O", "2d", "1/3", "2/3", 0.0988], ["O", "6g", 0.0835, 0.3618, 0.3438]], "relaxed_in": "r²SCAN", "starting_structure": "a guess, made by putting other elements into another crystal's structure, and relaxing or resizing it with learned potentials"}, "ground_state": {"method": "r²SCAN", "program": "dft", "energy_above_hull_meV_per_atom": 0, "magnetic_order": "ferromagnetic", "kind_of_order_is_decided_in_this_method": false}, "notes_on_the_results": {"notes": ["By Löwdin's projections, O1's p orbital along the axis of Vzz holds 1.34 electrons, and the two across it 1.78 each on average; O2's p orbital along the axis of Vzz holds 1.38 electrons, and the two across it 1.80 each on average. These counts move charge from anions to cations, so they compare only between sites with like neighbours, and to about 0.03 electron. In our tests such counts followed large changes of a gradient, but not always those of about 10%.", "The remaining notes are on the crystal's structure and ground state.", "The magnetic order is undecided, since the lowest states are too close to rank with confidence."]}, "run_times": {"this_property": ["r²SCAN single point with electric field gradients (12 atoms, 192 k-points, spin-polarised): 15 s on 16 vCPUs (AMD EPYC).", "r²SCAN single point (12 atoms, 192 k-points, spin-polarised): 34 s on 16 vCPUs (Intel Xeon).", "Together these used 13 vCPU-minutes."]}}